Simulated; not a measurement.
{"formula": "Ag8TiSe6", "space_group": "Pmn2_1", "property": "Bader charges", "method": {"name": "r²SCAN, with Bader's analysis of the density", "program": "our DFT code", "known_error": "In our tests on over 100 crystals, our DFT code's and VASP's mean charges of an element differed by 0.01 e in the median, and by about 0.3 e at most, in perchlorates, where our DFT code's match a calculation with all the electrons."}, "notes": ["Sites are numbered by element in the order of the structure's list, and are given only where an element's atoms differ by 0.05 e or more.", "A Bader charge is not an oxidation state: in a salt it's usually smaller, and in an alloy it also counts how the atoms share the space.", "Our own script averages the atoms' charges, and gives any maximum of the density on a bond between two like atoms of a non-metal or metalloid to those atoms.", "The remaining notes are on the crystal's structure and ground state.", "r²SCAN puts Cu's and Ag's filled d levels too high, so such a compound's gap is typically 0.6 to 1.1 eV too narrow, and can close."], "structure": {"cell": {"a": 8.031, "b": 7.725, "c": 10.881}, "sites": [["Ag", "2a", 0, 0.1207, 0], ["Ag", "2a", 0, 0.2021, 0.4307], ["Ag", "4b", 0.1885, 0.0306, 0.2286], ["Ag", "4b", 0.2113, 0.6124, 0.8246], ["Ag", "4b", 0.2279, 0.6661, 0.1061], ["Ti", "2a", 0, 0.7651, 0.4751], ["Se", "2a", 0, 0.0019, 0.6182], ["Se", "2a", 0, 0.3181, 0.2033], ["Se", "2a", 0, 0.5223, 0.6143], ["Se", "2a", 0, 0.7835, 0.9649], ["Se", "4b", 0.2486, 0.2535, 0.8569]], "relaxed_in": "r²SCAN", "starting_structure": "a calculated one from the Alexandria database"}, "values": {"mean_charges_e": {"Ag": 0.31, "Ti": 1.67, "Se": -0.69}, "charges_of_unlike_sites_e": {"Ag1": 0.34, "Ag2": 0.24, "Ag3": 0.29, "Ag4": 0.33, "Ag5": 0.33, "Se1": -0.75, "Se2": -0.5, "Se3": -0.78, "Se4": -0.55, "Se5": -0.79}, "mean_basin_volumes_Å3": {"Ag": 20.2, "Ti": 11.0, "Se": 27.5}}, "ground_state": {"method": "r²SCAN", "program": "our DFT code", "energy_above_hull_meV_per_atom": 10, "magnetic_order": "none"}, "run_times": {"this_property": ["Our DFT code, r²SCAN single point with Bader charges (30 atoms, 72 k-points): 58 s on 16 vCPUs (AMD EPYC)."]}}